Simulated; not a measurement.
{"material": "A free film of rutile (P4₂/mnm) SnO2 with (110) faces, 3 layers of cations thick, at its crystal's own lattice, bare", "series": ["A free film of rutile (P4₂/mnm) SnO2 with (110) faces, at its crystal's own lattice, bare. What changes is the thickness.", "A free film of a compound in the phase rutile (P4₂/mnm) with (110) faces, 3 layers of cations thick, at its crystal's own lattice, bare. What changes is the compound."], "method": "Plane-wave PAW DFT in VASP 6.6.1, with static nuclei and a 600 eV cutoff, on a neutral periodic film of Sn6O12 with 14 Å of vacuum and a dipole correction. It was cut from the crystal's r²SCAN+rVV10 structure (indexed on a cell of 4.748, 4.748 and 3.201 Å at 90.0°, 90.0° and 90.0°), with a face of 3.201 × 6.715 Å at 90.0°. Energies are on a 4×2 k-mesh that is shifted off Γ. Levels are on a 6×4 one with Γ, which can miss a band's edge, and so are HSE06's energies, as differences from r²SCAN+rVV10's. One-shot HSE06 is HSE06's energy and levels on r²SCAN+rVV10's orbitals, without self-consistency. There is no vibrational energy, substrate or electrode. The learned potential PET-MAD, with an electrostatic term of ours, relaxed 154 arrangements of a face on 1 cut between the layers of cations, with the inside held, and then 10 whole films. With its steps, r²SCAN+rVV10 relaxed 1 structure. No larger cell was searched, and no other phase unless the film fell into it. Every atom was free, with no symmetry. The other functionals' values are single points on that structure and on its crystal's. By our own marks, a film keeps its phase if at most a twentieth of its middle layers' bonds break, as few are new, and as vectors they lie within 0.35 Å of the crystal's on average. A bond that moves by over 1.2 Å counts as broken.", "known_errors": ["r²SCAN+rVV10's bare surface energies, as means over Wulff shapes, against 17 measured on oxides, nearly all by calorimetry on powders: 28% off on average (our mark is 25%), and 7 are too large in size; the changes between them are 79% off (mark 50%), and 37 of 49 go the right way. This missed our marks. The measurements disagree too: monoclinic ZrO2 has 3.45 J/m² by its heat of solution (Radha et al., 2009), and 1.93 by that of adsorbing water (Drazin and Castro, 2015).", "r²SCAN+rVV10's shifts of the outer atoms, against 18 from diffraction on TiO2, Al2O3, MgO and ZnO: 64% off on average (our mark is 40%), and 12 are too large in size; 16 of 18 have the right sign. This missed our marks.", "The crystals' ionisation energies in HSE06, one-shot or self-consistent, against 9 from photoemission on oxides and GaN: 7% off on average (our mark is 10%), and 3 are too large in size; the changes between them are 71% off (mark 50%), and 24 of 27 go the right way. This missed our marks.", "A search with twice the effort, from another seed, found a lower form, by over 0.02 J/m², in 0 of 40 bare films that keep their phase. The largest gain was 0.00 J/m², or 0% of their mean surface energy.", "The records give the forms so found, but a film with no such start may have missed as much.", "In PBEsol, Quantum ESPRESSO's energies for each area differ from VASP's by 1.1% on average, in 82 of our bare films.", "On average over the 16 of our bare SnO2 films that had both, one-shot HSE06 differs from self-consistent HSE06 by 1.1% in the energy for each area, +0.05 eV (+0.6%) in the ionisation energy and +0.01 eV (+0.5%) in the gap."], "thickness_at_the_crystal's_density_nm": 1.01, "r²SCAN+rVV10_phase": "Of the 18 bonds that its middle has as cut, it has broken 0, and it has made 0 new. As vectors they lie 0.06 Å from the crystal's. The coordination there is 6.0. So it keeps its phase.", "energies": {"about": "The film's energy over that of its crystal, for the area of its two faces, so it's their mean.", "surface_energy_J_per_m2": {"r²SCAN+rVV10": 1.59, "r²SCAN": 1.381, "PBEsol": 1.209, "LDA": 1.409, "one-shot HSE06": 1.295, "spread_as_percent_of_the_main_value": 24}, "the_compound's_usual_phase": "rutile (P4₂/mnm)", "the_film's_energy_over_that_phase's_crystal_meV_per_cation": {"r²SCAN+rVV10": 710.8, "r²SCAN": 617.5, "PBEsol": 540.7, "LDA": 630.1, "one-shot HSE06": 579.1}}, "r²SCAN+rVV10_stress": {"about": "The film's stress beyond its crystal's, as the mean of its two faces. It's positive where a face would shrink, and x is along the cell's first axis.", "surface_stress_N_per_m": {"xx": 2.7, "yy": -1.58, "xy": 0.0}}, "levels_eV": {"the_top's_vacuum_over_the_bottom's": {"r²SCAN+rVV10": 0.0, "r²SCAN": 0.0, "PBEsol": 0.0, "LDA": 0.0}, "about_the_edges": "Against the vacuum beside each face. The film's own edges are its last filled and first empty levels, wherever in the film they lie. The crystal's edges are those of the bulk, placed by the mean potential at the middle layers' cations, so they leave out surface states and confinement.", "the_film's_own_edges": {"r²SCAN+rVV10": {"top": {"ionisation_energy": 7.59, "electron_affinity": 6.28}, "bottom": {"ionisation_energy": 7.58, "electron_affinity": 6.28}, "gap": 1.3}, "one-shot HSE06": {"top": {"ionisation_energy": 8.41, "electron_affinity": 6.13}, "bottom": {"ionisation_energy": 8.41, "electron_affinity": 6.13}, "gap": 2.29}}, "the_crystal's_edges": {"r²SCAN+rVV10": {"top": {"ionisation_energy": 8.19, "electron_affinity": 6.41}, "bottom": {"ionisation_energy": 8.19, "electron_affinity": 6.41}, "gap": 1.78}, "one-shot HSE06": {"top": {"ionisation_energy": 9.06, "electron_affinity": 6.19}, "bottom": {"ionisation_energy": 9.06, "electron_affinity": 6.19}, "gap": 2.87}}}, "r²SCAN+rVV10_structure": {"about": "Coordinations are Hoppe's effective ones, with their weighted bond lengths. An anion's charge is Bader's, with its hydrogens'. A face's anions are those down to 1.2 Å under its outer layer of cations.", "space_group_within_0.05_A": "P2/m", "its_cut_leaves_two_like_faces": true, "the_crystal": {"coordination": 6.0, "bond_A": 2.061, "bader_charge_e": 2.61, "anions": ["4 O on 3 cations at 2.06 Å, -1.30 e"]}, "layers_of_cations_from_the_top": {"coordination": [5.4, 6.0, 5.4], "bond_A": [2.05, 2.06, 2.05], "bader_charge_e": [2.52, 2.6, 2.52]}, "spacings_between_them_A": [3.397, 3.396], "their_changes_from_the_crystal's_percent": [1.2, 1.2], "each_face's_anions_and_any_foreign_ones_inside": {"top": ["1 O on 2 cations at 1.98 Å, -1.21 e", "2 O on 3 cations at 2.06 Å, -1.26 e"], "bottom": ["1 O on 2 cations at 1.98 Å, -1.21 e", "2 O on 3 cations at 2.06 Å, -1.26 e"]}, "cell_A": [[3.201, 0.0, 0.0], [0.0, 6.715, 0.0], [0.0, 0.0, 23.4]], "fractional_positions": {"O": "0.9978 0.5010 0.6998; 0.4978 0.8172 0.6513; 0.4978 0.1882 0.6498; 0.9982 0.5040 0.5877; 0.9985 0.9989 0.5556; 0.4987 0.3019 0.5007; 0.4987 0.6988 0.4994; 0.9988 0.0018 0.4445; 0.9993 0.4973 0.4123; 0.4996 0.8131 0.3502; 0.4995 0.1841 0.3489; 0.9996 0.5001 0.3002", "Sn": "0.4978 0.5027 0.6498; 0.9978 0.0024 0.6406; 0.4987 0.0003 0.5000; 0.9987 0.5004 0.5000; 0.9995 0.9989 0.3595; 0.4996 0.4986 0.3502"}}, "run_times": ["a crystal's r²SCAN+rVV10 relaxation in VASP, with steps from PET-MAD (6 atoms): 398 s on 16 vCPUs (AMD EPYC).", "a search of the faces with the learned potential PET-MAD, 2 runs (18 atoms): 153 to 174 s each on 16 vCPUs (AMD EPYC).", "a film's r²SCAN+rVV10 relaxation in VASP, with steps from PET-MAD (18 atoms): 1,806 s on 16 vCPUs (AMD EPYC).", "a film's single points in VASP, in r²SCAN+rVV10, r²SCAN, PBEsol and the LDA, with Bader's charges by critic2 (18 atoms): 372 s on 16 vCPUs (AMD EPYC).", "a film's one-shot HSE06 single point in VASP, after one in r²SCAN+rVV10 (18 atoms): 590 s on 16 vCPUs (AMD EPYC).", "a crystal's single points in VASP, in r²SCAN+rVV10, r²SCAN, PBEsol and the LDA, with Bader's charges by critic2 (6 atoms): 240 s on 8 vCPUs (AMD EPYC).", "a crystal's one-shot HSE06 single point in VASP, after one in r²SCAN+rVV10, 2 runs (6 atoms): 343 to 525 s each on 16 vCPUs (AMD EPYC).", "a crystal's single points in VASP, in r²SCAN+rVV10, r²SCAN, PBEsol and the LDA, with Bader's charges by critic2 (6 atoms): 265 s on 16 vCPUs (Intel Xeon)."]}